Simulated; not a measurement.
{"formula": "ZnSeO4", "space_group": "Cmcm", "property": "electronic permittivity and Born charges", "method": {"name": "HSE06 perturbation theory, with the ions held, on the structure from r²SCAN", "program": "dft", "known_error": "In our tests of HSE06 on 19 crystals without moments, the electronic permittivity was typically 2% from the measured one, and at worst 35% too low."}, "notes": ["The indices and the reflectance, at normal incidence, hold well below the gap and above the vibrations, and the polarisability is by Clausius and Mossotti's relation. A single permittivity is a mean over directions, and the single index and the reflectance follow from the mean electronic permittivity. The principal indices are listed lowest first, and the birefringence is their spread.", "Tensors have x along a and y in the plane of a and b, and a Born tensor is that of the atom at its site's listed position, with a row for each direction of the field. An element's sites are numbered in the structure's order.", "The structure's stability wasn't tested in HSE06.", "The remaining notes are on the crystal's structure and ground state.", "The gap in r²SCAN is typically 20 to 30% too narrow, by our tests."], "structure": {"cell": {"a": 5.482, "b": 8.143, "c": 6.526}, "sites": [["Zn", "4a", 0, 0, 0], ["Se", "4c", 0, 0.3509, 0.25], ["O", "8f", 0, 0.2437, 0.0391], ["O", "8g", 0.2456, 0.4723, 0.25]], "relaxed_in": "r²SCAN", "starting_structure": "a calculated one from the Open Quantum Materials Database"}, "values": {"electronic_permittivity": 3.16, "refractive_index": 1.78, "principal_refractive_indices": [1.752, 1.777, 1.8], "birefringence": 0.048, "reflectance_below_the_gap": 0.078, "electronic_polarisability_Å3_per_formula_unit": 7.27, "electronic_permittivity_tensor": [[3.24, 0, 0], [0, 3.16, 0], [0, 0, 3.07]], "born_charges_e": [{"site": "Zn", "mean": 2.62, "tensor": [[2.7, 0, 0], [0, 2.67, -0.56], [0, 0.47, 2.48]]}, {"site": "Se", "mean": 3.59, "tensor": [[3.88, 0, 0], [0, 3.6, 0], [0, 0, 3.28]]}, {"site": "O1", "mean": -1.42, "tensor": [[-0.99, 0, 0], [0, -1.81, -0.49], [0, -0.58, -1.47]]}, {"site": "O2", "mean": -1.68, "tensor": [[-2.31, -0.69, 0], [-0.68, -1.33, 0], [0, 0, -1.41]]}]}, "ground_state": {"method": "r²SCAN", "program": "dft", "energy_above_hull_meV_per_atom": 0, "magnetic_order": "none"}, "run_times": {"this_property": ["HSE06 single point (12 atoms, 3×3×3 k-mesh): 8 s on 16 vCPUs (AMD EPYC).", "HSE06 DFPT permittivity and Born charges with their ground state (12 atoms, 3×3×3 k-mesh, further k-points of its own for the field's response): 47 s on 16 vCPUs (AMD EPYC).", "Together these used 15 vCPU-minutes."]}}